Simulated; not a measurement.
{"what": "Modifying a surface, as before an etch: added Cl, on bare VN(100)", "coverage": "1 Cl atom in the cell, which is 1.5 per nm², or 1/8 for each (1×1) cell of the unreconstructed face", "series": "The coverage changes, through 1, 2, 4, 6, 8 and 12 in the cell.", "method": "Plane-wave PAW DFT in our DFT code, with a smooth cutoff centred on 570 eV, a shifted 4×4 mesh, a dipole correction, and Gaussian smearing of 0.2 eV, extrapolated to zero. Slabs and gases were relaxed in r²SCAN+rVV10. RPBE and rev-vdW-DF2 are single points on the r²SCAN+rVV10 structures and lattice, and of those only rev-vdW-DF2 has dispersion. The cell keeps the untreated lattice, so a modified layer can be strained. Energies have no zero-point, thermal or spin–orbit terms, and none is a barrier. Each slab's energy had a search for lower electronic states, spin-polarised ones included. Each gas is the lowest of a few shapes, in each functional's own lowest spin, which needn't be the measured ground state.", "starting_surface": "V₃₂N₃₂, over 67.0 Å². The slab was cut from the bulk crystal, with 4 atomic layers. The lowest 2 are held at the bulk's places.", "search": "Basin hopping with short anneals, on the learned potentials PET-MAD-XS and PET-MAD-S (1.6), which have no spin, tried 4,480 structures, with the added atoms on the surface, in its bonds and beneath it. The lowest structures with other added elements were also tried here, first on a learned potential. The surface's own atoms could move, but none was added or lost. A structure didn't count if a molecule had come off, if two like added atoms had bonded, if one lay among the held atoms, or if it stood over 6 Å above the starting top. DFT calculated 2 of them and relaxed 1, with PET-MAD-S choosing the optimiser's steps. The lowest in this cell needn't be the real surface's form, nor one that it can reach.", "known_errors": "This surface's values haven't been checked against measurements. On elemental metals, r²SCAN+rVV10 overbound 14 measured adatoms by a mean 12% of their bonds (0.41 eV), and RPBE erred by 5%. Against nine measured enthalpies of reactions among main-group gases, the bare electronic energies were off by a mean 2% (0.16 eV) in r²SCAN+rVV10, 8% in RPBE, 5% in rev-vdW-DF2 and 2% in HSE06. Against four of tungsten's fluorides, which also lack spin–orbit coupling, r²SCAN+rVV10 overbound by a mean 7% (0.9 eV). Removal energies haven't been checked against measurements, and aren't etch rates. They can jump by several eV between coverages, with how well the hole heals. Of about 1,600 whose remaining atoms another calculation also reached, a fifth were over 10% lower with the rest in its lowest known form. RPBE's removal energies can be far below the others'. In one test each on Si, TiN and HfO₂, relaxing the slabs in RPBE at its own volume raised them by 1, 5 and 19% (up to 0.65 eV), which closed under a fifth of that difference. A second search, twice as hard and from another seed, ended over 0.05 eV a cell above or below the first in 3 of 78 plain overlayers, and in 33 of 76 rebuilt layers. Those 33 differed by a median 3% of the mean reaction energy (0.04 eV), and four by over 10%. On the same structures and one k-point, VASP differed from our DFT code by a mean 0.7% in both 173 reaction energies (0.01 eV) and 100 removal energies (0.03 eV). ", "doubts": ["Some of these results are doubtful; see the notes after them."], "lowest_structure_in_r²SCAN+rVV10": "The added atoms lie on the surface, and break none of its back bonds.", "reaction_energies_eV (negative is downhill)": [{"reaction": "1/2 Cl₂(g) → Cl(surface)", "mean_from_the_starting_surface": {"r²SCAN+rVV10": -2.22, "RPBE": -1.49, "rev-vdW-DF2": -1.7}, "methods_on_its_sign": "they agree"}, {"reaction": "Cl(g) → Cl(surface)", "mean_from_the_starting_surface": {"r²SCAN+rVV10": -3.52, "RPBE": -2.78, "rev-vdW-DF2": -3.12}, "methods_on_its_sign": "they agree"}, {"reaction": "HCl(g) → Cl(surface) + 1/2 H₂(g)", "mean_from_the_starting_surface": {"r²SCAN+rVV10": -1.25, "RPBE": -0.58, "rev-vdW-DF2": -0.84}, "methods_on_its_sign": "they agree"}], "taking_off_an_atom": {"about": "The energy to take one atom of the surface into the gas, alone or with ligands from within 5 Å. PET-MAD-S ranked up to 12 unlike atoms that have enough within that reach, mostly with only their own and the nearest others, and DFT relaxed what the easiest of those left behind. That had no further search, so each value is an upper bound on its reaction's energy in this cell. A lone atom was taken from a modified site. Bonds and moves are net changes, since a like atom can drop into the hole. Only these products were tried.", "from_this_surface": [{"leaves_as": "VCl(g)", "its_unpaired_electrons_in_r²SCAN+rVV10": 4, "energy_eV": {"r²SCAN+rVV10": 6.71, "RPBE": 5.22, "rev-vdW-DF2": 6.59}, "methods_on_the_sign": "they agree", "bonds_cut": {"V–N": 5}, "its_ligands": "It had 1 of its 1 ligand already.", "atoms_tried": 3, "largest_move_of_the_rest_Å": 0.17, "doubts": ["Some of these results are doubtful; see the notes after them."], "with_the_rest_in_its_lowest_known_form": {"about": "Another calculation reached a lower structure of the remaining atoms, by taking VBr₄ off the surface with added Br (4 in the cell). Getting there from this one may take several hops, which weren't calculated, or only another order of the spins.", "energy_eV": {"r²SCAN+rVV10": 6.46, "RPBE": 5.29, "rev-vdW-DF2": 6.67}, "doubts": ["Some of these results are doubtful; see the notes after them."], "notes_on_the_results": {"doubts": ["It's magnetic in r²SCAN+rVV10 (34.9 μB over all atoms) but hardly or not at all in rev-vdW-DF2, so that may be r²SCAN's known excess of magnetism.", "In r²SCAN+rVV10 the program warned of: unconfirmed state.", "In RPBE the program warned of: unconfirmed state.", "In rev-vdW-DF2 the program warned of: unconfirmed state."]}}, "notes_on_the_results": {"doubts": ["It's magnetic in r²SCAN+rVV10 (33.1 μB over all atoms) but hardly or not at all in rev-vdW-DF2, so that may be r²SCAN's known excess of magnetism.", "In r²SCAN+rVV10 the program warned of: unconfirmed state.", "In RPBE the program warned of: unconfirmed state.", "In rev-vdW-DF2 the program warned of: unconfirmed state."]}}], "from_the_starting_surface": [{"leaves_as": "V(g)", "its_unpaired_electrons_in_r²SCAN+rVV10": 5, "energy_eV": {"r²SCAN+rVV10": 7.63, "RPBE": 6.79, "rev-vdW-DF2": 8.02}, "methods_on_the_sign": "they agree", "bonds_cut": {"V–N": 5}, "atoms_tried": 1, "largest_move_of_the_rest_Å": 0.19, "doubts": ["Some of these results are doubtful; see the notes after them."], "with_the_rest_in_its_lowest_known_form": {"about": "Another calculation reached a lower structure of the remaining atoms, by taking VBr₄ off the surface with added Br (4 in the cell). Getting there from this one may take several hops, which weren't calculated, or only another order of the spins.", "energy_eV": {"r²SCAN+rVV10": 7.47, "RPBE": 6.84, "rev-vdW-DF2": 8.05}, "doubts": ["Some of these results are doubtful; see the notes after them."], "notes_on_the_results": {"doubts": ["It's magnetic in r²SCAN+rVV10 (34.9 μB over all atoms) but hardly or not at all in rev-vdW-DF2, so that may be r²SCAN's known excess of magnetism.", "In r²SCAN+rVV10 the program warned of: unconfirmed state.", "In RPBE the program warned of: unconfirmed state.", "In rev-vdW-DF2 the program warned of: unconfirmed state."]}}, "notes_on_the_results": {"doubts": ["It's magnetic in r²SCAN+rVV10 (34.2 μB over all atoms) but hardly or not at all in rev-vdW-DF2, so that may be r²SCAN's known excess of magnetism.", "In r²SCAN+rVV10 the program warned of: unconfirmed state.", "In RPBE the program warned of: unconfirmed state.", "In rev-vdW-DF2 the program warned of: unconfirmed state."]}}]}, "the_modified_layer": {"about": "All in r²SCAN+rVV10, as means over each group. For the surface's own atoms, two numbers are the values before and after the modification. Bonds are judged by distance. A back bond joins two of the starting surface's atoms, other than H and terminal groups, and counts as broken once it's 25% longer or another atom has gone into it. ICOHP (more negative for a stronger covalent bond, and not a bond energy) and the bond order ICOBI come from our DFT code's own, still provisional projection, and compare only between bonds of the same elements. Bader's charges are left out where their basins are in doubt. Löwdin's depend on the projection, and show only trends.", "added_atoms": [{"atoms": "1 Cl, bonded to 1 V", "height_over_those_Å": 2.3, "Bader_charge_e": -0.66, "Löwdin_charge_e": -0.47, "Cl–V": {"length_Å": 2.303, "ICOHP_eV": -3.64, "ICOBI": 0.65}}], "lowest_and_highest_added_atom_over_the_starting_top_Å": [2.37, 2.37], "mean_distance_to_the_nearest_like_added_atom_Å": {"Cl": 8.18}, "the_surface's_atoms": [{"atoms": "1 V, bonded to 1 Cl of the added atoms", "rise_Å": 0.23, "Bader_charge_e": [1.68, 1.75], "change_of_Löwdin_charge_e": 0.02, "size_of_the_Hirshfeld_moment_μB": [1.23, 1.39], "back_bonds_an_atom": {"before": 5.0, "kept": 5.0}, "kept_back_bonds": {"to": "N", "length_Å": [2.045, 2.103], "ICOHP_eV": [-3.38, -2.94], "ICOBI": [0.531, 0.437]}}], "broken_back_bonds_in_the_cell": 0, "the_cell's_net_and_summed_absolute_moments_μB": {"before": [5.45, 36.8], "after": [4.89, 36.9], "note": "19.2 of that last sum lies on the held atoms at the slab's back, and not in the modified layer."}}, "levels_eV": {"work_function_before_and_after": {"r²SCAN+rVV10": [3.64, 5.21], "RPBE": [3.5, 4.76], "rev-vdW-DF2": [4.04, 5.16]}, "its_change": {"r²SCAN+rVV10": 1.56, "RPBE": 1.26, "rev-vdW-DF2": 1.12}}, "other_structures": {"others_that_r²SCAN+rVV10_relaxed_to_within_0.01_to_0.2_eV_a_cell": 0}, "structure": {"about": "Relaxed in r²SCAN+rVV10, in Cartesian Å, and without its 32 deepest atoms.", "cell": [[8.183, 0.0, 0.0], [0.0, 8.183, 0.0], [0.0, 0.0, 26.0]], "added": ["Cl 2.06 2.04 10.71"], "others": ["V 2.05 2.04 8.41", "N 4.09 6.14 8.34", "N 6.13 4.08 8.33", "N 6.14 0.01 8.33", "N 0.01 6.14 8.33", "N 8.16 2.04 8.30", "N 2.04 8.16 8.30", "N 2.04 4.11 8.30", "N 4.11 2.04 8.29", "V 6.14 6.14 8.18", "V 4.09 4.10 8.15", "V 0.00 4.08 8.15", "V 4.09 8.18 8.15", "V 0.00 0.01 8.15", "V 2.04 6.14 8.10", "V 6.13 2.04 8.10", "N 2.04 6.14 6.21", "N 6.14 2.05 6.21", "V 0.04 2.04 6.20", "V 2.04 0.04 6.20", "V 2.05 4.05 6.20", "V 4.05 2.05 6.20", "V 8.16 6.14 6.20", "V 6.14 4.11 6.20", "V 4.11 6.14 6.20", "V 6.14 8.17 6.20", "N 0.00 8.18 6.19", "N 0.00 4.09 6.19", "N 4.09 4.09 6.19", "N 4.09 8.18 6.19", "N 6.14 6.14 6.17", "N 2.05 2.05 6.17"]}, "notes_on_the_results": {"doubts": ["It's magnetic in r²SCAN+rVV10 (36.9 μB over all atoms) but hardly or not at all in rev-vdW-DF2, so that may be r²SCAN's known excess of magnetism.", "In r²SCAN+rVV10 the program warned of: unconfirmed state.", "In RPBE the program warned of: unconfirmed state.", "In rev-vdW-DF2 the program warned of: unconfirmed state.", "Of the starting surface: It's magnetic in r²SCAN+rVV10 (36.8 μB over all atoms) but hardly or not at all in rev-vdW-DF2, so that may be r²SCAN's known excess of magnetism.", "Of the starting surface: In r²SCAN+rVV10 the program warned of: unconfirmed state.", "Of the starting surface: In RPBE the program warned of: unconfirmed state.", "Of the starting surface: In rev-vdW-DF2 the program warned of: unconfirmed state."]}, "run_times": ["r²SCAN+rVV10 relaxation of the starting surface in our DFT code, with other functionals' single points (64 atoms): 5,488 s on 16 vCPUs (AMD EPYC).", "r²SCAN+rVV10 relaxations of a gas in our DFT code, with other functionals' single points, 6 runs (1 to 2 atoms): 29 to 2,792 s each on 8 vCPUs (AMD EPYC).", "relaxations with the treatment undone, on the learned potential PET-MAD-S (1.6): 37 s on 32 vCPUs (AMD EPYC 9755).", "r²SCAN+rVV10 relaxations of the surfaces that products leave behind, in our DFT code, with other functionals' single points, 2 runs (63 atoms): 2,148 to 2,286 s each on 32 vCPUs (AMD EPYC).", "basin hopping on the learned potentials PET-MAD-XS and PET-MAD-S (1.6), 2 runs (65 atoms): 446 to 597 s each on 16 vCPUs (Intel Xeon).", "r²SCAN+rVV10 relaxations of a coverage's candidates in our DFT code, with other functionals' single points (65 atoms): 1,970 s on 32 vCPUs (AMD EPYC).", "relaxations with a learned potential, and not DFT, 3 runs (65 atoms): 1 s each on one shared H100.", "a look for atoms to remove, on the learned potential PET-MAD-S (1.6): 24 s on 32 vCPUs (AMD EPYC 9755)."]}